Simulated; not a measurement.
{"formula": "V2RhPt5", "space_group": "Amm2", "property": "magnetic ordering temperature, exchange couplings and magnons", "method": {"name": "r²SCAN linear response, with a classical Monte Carlo", "program": "The DFT code and UppASD 6.0.2"}, "notes": ["The spins are turned slightly, with all the electrons free to relax, and the energy is mapped on E = −Σ J e·e over pairs of unit vectors, so a positive J favours parallel spins.", "The model leaves out anisotropy, which can hold a collinear order against a small gain.", "The Curie–Weiss temperature is much rougher than an ordering temperature, and can have the wrong sign where couplings compete.", "A coupling's neighbours are the number of such pairs that an atom of its first site has, on average.", "An element's sites are numbered as they come in the structure.", "The values leave out spin–orbit coupling.", "The remaining notes are on the crystal's structure and ground state.", "r²SCAN can give a metal moments that are too large, or that the real one lacks, and can choose the wrong order."], "caution": "Some of these results are doubtful; see the notes after them.", "values": {"curie_temperature_K": null, "mean_field_temperature_K": null, "curie_weiss_temperature_K": 222, "model_keeps_the_order": false, "magnon_bandwidth_meV": null, "mean_spins_with_what_they_induce_μB": {"V1": 0.75, "V2": 1.06}, "chief_couplings": [{"pair": "V1–V2", "distance_Å": 3.85, "neighbours": 4, "J_meV": -2.0}, {"pair": "V1–V2", "distance_Å": 3.91, "neighbours": 2, "J_meV": -2.1}, {"pair": "V1–V2", "distance_Å": 7.4, "neighbours": 2, "J_meV": 2.8}, {"pair": "V1–V1", "distance_Å": 4.44, "neighbours": 2, "J_meV": -5.5}, {"pair": "V1–V1", "distance_Å": 5.47, "neighbours": 2, "J_meV": 10.8}, {"pair": "V1–V1", "distance_Å": 5.5, "neighbours": 4, "J_meV": 8.7}, {"pair": "V2–V2", "distance_Å": 5.47, "neighbours": 2, "J_meV": 12.0}, {"pair": "V2–V2", "distance_Å": 5.5, "neighbours": 4, "J_meV": 8.1}]}, "structure": {"cell": {"a": 4.445, "b": 5.47, "c": 9.544}, "sites": [["V", "2a", 0, 0, 0], ["V", "2b", 0.5, 0, 0.3375], ["Rh", "2a", 0, 0, 0.4991], ["Pt", "2b", 0.5, 0, 0.8382], ["Pt", "4d", 0, 0.2453, 0.2518], ["Pt", "4e", 0.5, 0.2493, 0.0832]], "relaxed_in": "r²SCAN", "starting_structure": "a calculated one from the Open Quantum Materials Database"}, "ground_state": {"method": "r²SCAN", "program": "dft", "energy_above_hull_meV_per_atom": 22, "magnetic_order": "ferromagnetic", "kind_of_order_is_decided_in_this_method": false}, "notes_on_the_results": {"notes": ["In this calculation it is a metal. The moment on Rh (0.37 μB) counts as induced, and not as a spin. Induced moments are by Hirshfeld's partitioning. The spins of V2 are given the atoms' own moments, by Hirshfeld's partitioning, since the DFT code's figure for the moment that turns with each is much smaller, or of the other sign. The magnons depend on that choice, and are rough.", "All of one atom's couplings add up to: V1 +53.9, V2 +59.0 meV. The model fades them out between 12 and 24 Å, and each sum is of the faded ones, though the chief couplings are given whole. Couplings that aren't listed change these sums markedly.", "Cooled in UppASD, the model ends in a spiral with a period of about 6.3 Å, 9.6 meV per spin below this order. That gain is 25.5% of the cooled state's energy. In that state the V1–V2 pairs at 3.85 Å that are parallel in this order have a mean cosine of −0.59, and the V1–V2 pairs at 6.73 Å that are parallel in this order have a mean cosine of −0.59.", "In a classical Monte Carlo (UppASD) the cooled state orders at 224 K, against 292 K in mean field. Since that state isn't the collinear order that was calculated, neither of its temperatures is given as a value. Couplings from small turns may not hold so far from the calculated order, so they suggest only that turning some spins would lower it. Moments this small change their size as they turn, which the model leaves out, so the temperatures may be wrong by a factor of two or more.", "The response is on a k-mesh of 891 points, with a smearing of 0.1 eV.", "A metal's distant couplings converge slowly. In our test on 142 metals of up to 16 atoms, by the force theorem, a k-mesh 1.5 times as fine, with the couplings faded out by 36 Å, changed the mean-field temperature by a median 1%. It changed those stiffnesses and magnon speeds that we would give as values by a median 3%, and one in ten by over 14%, and it reversed the order's stability against small turns in 9 of the metals.", "The remaining notes are on the crystal's structure and ground state.", "The magnetic order is undecided, since the lowest states are too close to rank with confidence."]}, "run_times": {"this_property": ["r²SCAN single point (8 atoms, 120 k-points, spin-polarised, light settings): 27 s on 4 vCPUs (Intel Xeon).", "r²SCAN single point with exchange couplings (8 atoms, 891 k-points, spin-polarised): 11 min on 16 vCPUs (Intel Xeon).", "UppASD, classical Heisenberg Monte Carlo temperature scan with the model's ground state (2 spins and 1,008 couplings per cell, supercells of some thousands of spins): 6.4 min on 2 vCPUs (Intel Xeon).", "Together these used 3.2 vCPU-hours."]}}